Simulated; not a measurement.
{"formula": "In2AlSb3", "space_group": "I-4m2", "property": "band gap", "method": {"name": "HSE06, without phonons or spin–orbit coupling, but for the values that name the coupling", "program": "dft"}, "notes": ["The change that spin–orbit coupling makes to the gap is from HSE06 made self-consistent with it.", "In our tests on 16 gaps under 4 eV, HSE06 with the coupling was 0.2 eV narrower than measured on average, and it can be 1 eV narrower in an ionic crystal."], "values": {"band_gap_eV": 0.94, "gap_type": "direct", "valence_top_at": "Γ", "conduction_bottom_at": "Γ", "least_direct_gap_eV": 0.94, "band_gap_with_spin_orbit_eV": 0.7, "least_direct_gap_with_spin_orbit_eV": 0.7}, "structure": {"cell": {"a": 4.519, "c": 19.212}, "sites": [["In", "4e", 0, 0, 0.3365], ["Al", "2a", 0, 0, 0], ["Sb", "2c", 0, 0.5, 0.25], ["Sb", "4f", 0, 0.5, 0.5761]], "relaxed_in": "r²SCAN+rVV10", "starting_structure": "a calculated one, made by putting other elements into a structure from the Materials Project or the Crystallography Open Database and relaxing it with the learned potential PET-OMat"}, "ground_state": {"method": "r²SCAN+rVV10", "program": "dft", "energy_above_hull_meV_per_atom": 8, "band_gap_eV": 0.69, "band_gap_with_spin_orbit_eV": 0.48, "magnetic_order": "none"}, "notes_on_the_results": {"on_the_method": {"known_error": "In our tests on 27 semiconductors to which it gave under 1 eV, HSE06 missed the measured gap by 0.2 eV on average."}}, "run_times": {"this_property": ["HSE06 single point, 2 runs (6 atoms): 13 s (72 k-points) and 40 s (25 k-points) on 16 vCPUs.", "HSE06+SOC single point (6 atoms, 25 k-points): 65 s on 16 vCPUs (Intel Xeon).", "Together these used 31 vCPU-minutes."]}}